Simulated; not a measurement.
{"formula": "Li2Mo2O5(SeO3)2", "space_group": "Pmn2_1", "property": "relaxed structure and ground state", "method": {"name": "PBEsol", "program": "dft", "in_general": "The crystal is relaxed with density functional theory in a plane-wave PAW code, using PBEsol, a GGA functional, with spin. DFT starts from a learned potential's guess (PET-MAD or PET-OMat) where that lies near the starting structure, and from the starting structure too where the guess goes far. A few collinear magnetic orders are tried wherever a moment survives, and the relaxation keeps the starting symmetry unless such an order lowers it. All this is at 0 K, for perfectly ordered crystals, without zero-point energy, spin–orbit coupling, a Hubbard U or long-range dispersion forces."}, "structure": {"cell": {"a": 8.27, "b": 16.683, "c": 19.269}, "sites": [["Li", "2a", 0, 0.0036, 0], ["Li", "2a", 0, 0.0151, 0.4852], ["Li", "2a", 0, 0.4938, 0.2518], ["Li", "2a", 0, 0.4985, 0.7305], ["Li", "4b", 0.2263, 0.3404, 0.4928], ["Li", "4b", 0.2271, 0.1658, 0.2423], ["Li", "4b", 0.2356, 0.6751, 0.4856], ["Li", "4b", 0.2337, 0.8378, 0.243], ["Mo", "4b", 0.2014, 0.862, 0.5713], ["Mo", "4b", 0.2025, 0.842, 0.0614], ["Mo", "4b", 0.2036, 0.0021, 0.8451], ["Mo", "4b", 0.204, 0.648, 0.8154], ["Mo", "4b", 0.2058, 0.4883, 0.093], ["Mo", "4b", 0.2064, 0.3497, 0.8122], ["Se", "2a", 0, 0.0114, 0.2215], ["Se", "2a", 0, 0.1712, 0.8789], ["Se", "2a", 0, 0.2377, 0.39], ["Se", "2a", 0, 0.261, 0.6397], ["Se", "2a", 0, 0.2683, 0.1106], ["Se", "2a", 0, 0.465, 0.9249], ["Se", "2a", 0, 0.5221, 0.4672], ["Se", "2a", 0, 0.6564, 0.1226], ["Se", "2a", 0, 0.7052, 0.6753], ["Se", "2a", 0, 0.7821, 0.3666], ["Se", "2a", 0, 0.799, 0.9192], ["Se", "2a", 0, 0.9818, 0.678], ["O", "2a", 0, 0.0045, 0.7653], ["O", "2a", 0, 0.0085, 0.8961], ["O", "2a", 0, 0.1044, 0.2503], ["O", "2a", 0, 0.1772, 0.6833], ["O", "2a", 0, 0.2682, 0.8482], ["O", "2a", 0, 0.2724, 0.026], ["O", "2a", 0, 0.3143, 0.4441], ["O", "2a", 0, 0.4013, 0.7911], ["O", "2a", 0, 0.48, 0.0131], ["O", "2a", 0, 0.4925, 0.1417], ["O", "2a", 0, 0.6001, 0.7849], ["O", "2a", 0, 0.6167, 0.4911], ["O", "2a", 0, 0.7251, 0.8574], ["O", "2a", 0, 0.7523, 0.0912], ["O", "2a", 0, 0.7872, 0.6216], ["O", "2a", 0, 0.803, 0.2834], ["O", "2a", 0, 0.8894, 0.0298], ["O", "2a", 0, 0.9173, 0.5524], ["O", "4b", 0.1555, 0.1978, 0.1324], ["O", "4b", 0.1559, 0.2494, 0.576], ["O", "4b", 0.1567, 0.2579, 0.3299], ["O", "4b", 0.1582, 0.7283, 0.7298], ["O", "4b", 0.1574, 0.4762, 0.5157], ["O", "4b", 0.1575, 0.6141, 0.0768], ["O", "4b", 0.1589, 0.9638, 0.2679], ["O", "4b", 0.1614, 0.4001, 0.9161], ["O", "4b", 0.1602, 0.7117, 0.377], ["O", "4b", 0.162, 0.132, 0.834], ["O", "4b", 0.1645, 0.9176, 0.6734], ["O", "4b", 0.165, 0.7697, 0.9688], ["O", "4b", 0.1687, 0.9841, 0.4137], ["O", "4b", 0.1678, 0.0918, 0.5229], ["O", "4b", 0.1696, 0.4117, 0.2681], ["O", "4b", 0.17, 0.065, 0.0419], ["O", "4b", 0.1687, 0.5727, 0.2907], ["O", "4b", 0.1719, 0.4937, 0.6629], ["O", "4b", 0.1969, 0.8723, 0.1467], ["O", "4b", 0.1998, 0.792, 0.5057], ["O", "4b", 0.2162, 0.901, 0.8289], ["O", "4b", 0.2205, 0.6108, 0.8984], ["O", "4b", 0.2321, 0.2856, 0.7427], ["O", "4b", 0.2342, 0.387, 0.0784]], "relaxed_in": "PBEsol", "starting_structure": "a measured one from the Crystallography Open Database", "before_relaxation": {"space_group": "Pmn2_1", "cell": {"a": 8.269, "b": 16.655, "c": 19.232}, "sites": [["Li", "2a", 0, 0.0016, 0], ["Li", "2a", 0, 0.0117, 0.4862], ["Li", "2a", 0, 0.4912, 0.2506], ["Li", "2a", 0, 0.4953, 0.7346], ["Li", "4b", 0.216, 0.3392, 0.4954], ["Li", "4b", 0.223, 0.1666, 0.2443], ["Li", "4b", 0.234, 0.6741, 0.4864], ["Li", "4b", 0.235, 0.838, 0.2448], ["Mo", "4b", 0.2011, 0.8625, 0.5733], ["Mo", "4b", 0.2022, 0.8428, 0.0637], ["Mo", "4b", 0.2037, 0.0024, 0.8477], ["Mo", "4b", 0.2042, 0.6478, 0.8172], ["Mo", "4b", 0.2061, 0.4896, 0.0961], ["Mo", "4b", 0.2066, 0.3508, 0.8149], ["Se", "2a", 0, 0.0107, 0.2245], ["Se", "2a", 0, 0.1726, 0.8814], ["Se", "2a", 0, 0.2366, 0.3904], ["Se", "2a", 0, 0.2642, 0.6385], ["Se", "2a", 0, 0.2661, 0.1167], ["Se", "2a", 0, 0.4655, 0.9284], ["Se", "2a", 0, 0.5183, 0.4701], ["Se", "2a", 0, 0.6584, 0.1257], ["Se", "2a", 0, 0.7058, 0.6767], ["Se", "2a", 0, 0.7807, 0.3693], ["Se", "2a", 0, 0.7983, 0.9206], ["Se", "2a", 0, 0.9834, 0.6806], ["O", "2a", 0, 0.0039, 0.7673], ["O", "2a", 0, 0.0078, 0.8986], ["O", "2a", 0, 0.1024, 0.2551], ["O", "2a", 0, 0.1826, 0.6853], ["O", "2a", 0, 0.2693, 0.8493], ["O", "2a", 0, 0.274, 0.0322], ["O", "2a", 0, 0.3126, 0.4442], ["O", "2a", 0, 0.4021, 0.7925], ["O", "2a", 0, 0.4801, 0.0161], ["O", "2a", 0, 0.4916, 0.1455], ["O", "2a", 0, 0.5989, 0.7867], ["O", "2a", 0, 0.613, 0.4939], ["O", "2a", 0, 0.7242, 0.8604], ["O", "2a", 0, 0.7544, 0.0942], ["O", "2a", 0, 0.7878, 0.6239], ["O", "2a", 0, 0.8003, 0.2857], ["O", "2a", 0, 0.8915, 0.0326], ["O", "2a", 0, 0.9177, 0.5523], ["O", "4b", 0.1546, 0.1971, 0.1355], ["O", "4b", 0.1548, 0.2505, 0.578], ["O", "4b", 0.1555, 0.2572, 0.3317], ["O", "4b", 0.1561, 0.7279, 0.7305], ["O", "4b", 0.1567, 0.4736, 0.5182], ["O", "4b", 0.1572, 0.616, 0.0809], ["O", "4b", 0.157, 0.9625, 0.2691], ["O", "4b", 0.159, 0.4019, 0.92], ["O", "4b", 0.1586, 0.7119, 0.3798], ["O", "4b", 0.1604, 0.1331, 0.8372], ["O", "4b", 0.1613, 0.92, 0.6756], ["O", "4b", 0.162, 0.7701, 0.9706], ["O", "4b", 0.1678, 0.9822, 0.4151], ["O", "4b", 0.1704, 0.0925, 0.5247], ["O", "4b", 0.1696, 0.4099, 0.2693], ["O", "4b", 0.1714, 0.065, 0.0435], ["O", "4b", 0.1712, 0.5716, 0.2944], ["O", "4b", 0.172, 0.4907, 0.6656], ["O", "4b", 0.1996, 0.873, 0.1486], ["O", "4b", 0.2009, 0.7931, 0.5076], ["O", "4b", 0.217, 0.902, 0.8334], ["O", "4b", 0.2223, 0.6094, 0.8992], ["O", "4b", 0.2358, 0.2891, 0.7452], ["O", "4b", 0.2369, 0.3889, 0.0828]]}}, "values": {"volume_Å3_per_atom": 13.03, "density_g_per_cm3": 4.05, "formation_energy_eV_per_atom": -1.659, "band_gap_eV": 2.41, "least_direct_gap_eV": 2.43, "magnetic_order": "none"}, "measured": ["The calculation began from the structure of COD 4330274 (Inorganic Chemistry, 2012, doi:10.1021/ic301334c)."], "notes_on_the_results": {"notes": ["Relaxed Li₂Mo₂O₅(SeO₃)₂: space group Pmn2_1, 204 atoms in the primitive cell, 13.03 Å³ per atom, 4.05 g/cm³", "Neighbours: Li1 and Li4 have 4 O at 1.92 to 2.00 Å [LiO₄ tetrahedron, angles 94 to 114°]. Li2 and Li3 have 5 O at 1.99 to 2.12 Å [LiO₅ square pyramid]. Li5, Li6, Li7 and Li8 have 6 O at 1.97 to 2.50 Å. Mo1, Mo3 and Mo6 have 6 O (2 at 1.71 to 1.73, 2 at 1.94 to 1.96 and 2 at 2.20 to 2.30 Å, the nearest two 102 to 104° apart) [MoO₆ octahedron, uneven bonds, angles 71 to 104°]. Mo2, Mo4 and Mo5 have 6 O (2 at 1.71 to 1.73 and 4 at 1.94 to 2.32 Å, the nearest two 103 to 104° apart) [MoO₆ octahedron, uneven bonds, angles 71 to 104°]. Se1, Se2, Se3, Se4, Se5, Se6, Se7, Se8, Se9, Se10, Se11 and Se12 have 3 O at 1.63 to 1.79 Å [SeO₃ trigonal pyramid]. O1, O5, O9, O13, O14 and O15 have 1 Se at 1.71 to 1.72 Å and 2 Mo at 2.27 to 2.32 Å. O2, O8, O10, O11, O17 and O18 have 2 Mo at 1.94 to 1.96 Å and 1 Li at 1.99 to 2.12 Å. O3, O7, O12 and O16 have 1 Se at 1.64 to 1.65 Å and 2 Li at 2.14 to 2.18 Å. O4 and O6 have 1 Se at 1.63 Å and 2 Li at 2.48 to 2.50 Å. O19, O20, O21, O23, O25 and O27 have 1 Se at 1.77 to 1.79 Å, 1 Mo at 1.94 to 1.97 Å (Se–O–Mo 128 to 134°) and 1 Li at 2.24 to 2.38 Å. O22, O24, O26, O28, O29 and O30 have 1 Se at 1.72 to 1.74 Å, 1 Li at 2.02 to 2.12 Å and 1 Mo at 2.16 to 2.20 Å. O31, O32, O33, O34, O35, O36, O37, O38, O39, O40, O41 and O42 have 1 Mo at 1.71 to 1.73 Å and 1 Li at 1.92 to 2.08 Å. The shortest Mo–Mo distance is 3.33 Å, Li–Mo 3.36 Å and Li–Li 3.74 Å.", "Formation energy: −1.659 eV per atom, from bcc Li (space group Im-3m), bcc Mo (space group Im-3m), trigonal Se (space group P3_121) and O₂ molecules.", "Magnetism: no moments survive from a start with parallel spins.", "Band gap (PBEsol): 2.41 eV, indirect, from Γ to the zone-boundary point k = (0.5, 0.5, 0). The least direct gap is 2.43 eV, at the zone-boundary point k = (0.5, 0.5, 0). Here k is in the reciprocal axes of the conventional cell."]}, "run_times": {"this_calculation": ["The learned potential PET-MAD, first guess at the structure, which DFT may not use (204 atoms): 54 s on 4 vCPUs (Intel Xeon).", "PBEsol single point, 2 runs (204 atoms): 1.7 min (4 k-points, spin-polarised) and 2.2 min (16 k-points) on 16 vCPUs.", "PBEsol relaxation (204 atoms, 4 k-points, 9 steps): 2.3 min on 16 vCPUs (Intel Xeon).", "PBEsol single point with band energies, 2 runs (204 atoms, 4 k-points): 2.6 min (bands at 15 k-points) and 4.2 min (bands at 21 k-points) on 16 vCPUs (AMD EPYC).", "Together these used 3.5 vCPU-hours."]}}